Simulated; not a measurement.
{"formula": "NaEuP3O9", "space_group": "P-1", "property": "band gap", "method": {"name": "HSE06, without phonons or spin–orbit coupling", "program": "our DFT code", "known_error": "In our tests on three rock-salt chalcogenides of divalent europium, HSE06's gap was 1 to 1.5 eV narrower than the measured one, and we have no test on its other compounds."}, "notes": ["With divalent europium this gap depends on the code: VASP's is usually about 0.3 eV narrower than our DFT code's.", "HSE06 with spin–orbit coupling isn't set up here for magnets.", "Coordinates of k are in the reciprocal axes of the conventional cell.", "The remaining notes are on the crystal's structure and ground state.", "r²SCAN can make the volume of a compound of divalent Eu 5% too small.", "r²SCAN puts europium's filled 4f states too high, so the real gap may be much wider than r²SCAN's.", "r²SCAN can choose the wrong magnetic order, or give one to a crystal that really has none."], "caution": "The crystal's structure or ground state is in some doubt; see the notes after the results.", "values": {"band_gap_eV": 2.99, "gap_type": "direct", "valence_top_at": "Γ", "conduction_bottom_at": "Γ", "least_direct_gap_eV": 2.99, "band_gap_with_spin_orbit_eV": null}, "structure": {"cell": {"a": 6.823, "b": 7.146, "c": 7.731, "alpha": 83.93, "beta": 80.53, "gamma": 83.03}, "sites": [["Na", "2i", 0.0349, 0.1289, 0.1556], ["Eu", "2i", 0.4891, 0.7691, 0.8589], ["P", "2i", 0.1039, 0.6182, 0.2237], ["P", "2i", 0.2986, 0.8354, 0.4447], ["P", "2i", 0.3333, 0.2888, 0.7708], ["O", "2i", 0.1306, 0.3548, 0.6985], ["O", "2i", 0.1474, 0.7645, 0.0731], ["O", "2i", 0.1623, 0.4146, 0.1998], ["O", "2i", 0.1908, 0.6675, 0.392], ["O", "2i", 0.247, 0.8432, 0.6383], ["O", "2i", 0.2706, 0.009, 0.3234], ["O", "2i", 0.3178, 0.1147, 0.8978], ["O", "2i", 0.4155, 0.444, 0.8419], ["O", "2i", 0.4672, 0.2445, 0.5863]], "relaxed_in": "r²SCAN", "starting_structure": "a guess, made by putting other elements into another crystal's structure, and relaxing or resizing it with learned potentials"}, "ground_state": {"method": "r²SCAN", "program": "our DFT code", "energy_above_hull_meV_per_atom": 15, "band_gap_eV": 0.75, "magnetic_order": "ferromagnetic", "kind_of_order_is_decided_in_this_method": false}, "notes_on_the_results": {"notes": ["Both edges belong to the majority spin.", "The valence bands are as high at the zone-boundary point k = (0.5, 0, 0), to within 0.01 eV.", "The remaining notes are on the crystal's structure and ground state.", "Going by its formulas, the lowest mixture of competing phases holds more trivalent Eu than the crystal does. r²SCAN binds that ion too weakly, and so puts the crystal too low against that mixture.", "The magnetic order is undecided, since the lowest states are too close to rank with confidence.", "The gap depends on the order: in r²SCAN and on the same k-points, another state, with opposed spins and no net moment, has a gap that is 0.08 eV wider."]}, "run_times": {"this_property": ["Our DFT code, HSE06 single point with band energies (28 atoms, 3×3×3 k-mesh, bands at 7 k-points, spin-polarised): 49 s on 16 vCPUs (Intel Xeon)."]}}